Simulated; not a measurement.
{"formula": "Fe3Al8", "space_group": "C2/c", "property": "altermagnetism and spin splitting", "method": {"name": "r²SCAN", "program": "dft", "known_error": "Its classing of a given order agreed with a second analysis for all 137 antiferromagnets in our tests, so it is as sure as the calculated order and structure."}, "notes": ["In the calculated order, spins are opposed in all of the Fe2–Fe2 pairs at 2.92 Å and in none of the Fe1–Fe2 pairs at 3.10 Å. An element's sites are numbered as they come in the structure. The real crystal's pattern can be another.", "The remaining notes are on the crystal's structure and ground state.", "r²SCAN puts the magnetic metals Cr, Fe and Co too low in energy beside many of their compounds, so one that has been made can seem unstable, most of all where that element is among its competing phases.", "r²SCAN can give a metal moments that are too large, or that the real one lacks, and can choose the wrong order."], "values": {"is_altermagnet": false, "largest_spin_moment_within_a_sphere_μB": 1.18}, "structure": {"cell": {"a": 11.227, "b": 6.391, "c": 8.587, "beta": 104.7}, "sites": [["Fe", "4e", 0, 0.0783, 0.25], ["Fe", "8f", 0.1758, 0.4278, 0.4248], ["Al", "8f", 0.0602, 0.4268, 0.1384], ["Al", "8f", 0.0968, 0.1292, 0.5473], ["Al", "8f", 0.1292, 0.2146, 0.894], ["Al", "8f", 0.2234, 0.1148, 0.2805]], "relaxed_in": "r²SCAN", "starting_structure": "a calculated one from the Open Quantum Materials Database"}, "ground_state": {"method": "r²SCAN", "program": "dft", "energy_above_hull_meV_per_atom": 10, "magnetic_order": "antiferromagnetic"}, "notes_on_the_results": {"notes": ["It isn't an altermagnet, since a translation takes one spin's atoms to the other's, which makes the two spins' bands the same at every k-point. None of the orders that were searched is one.", "The remaining notes are on the crystal's structure and ground state.", "Against the structure on which the magnetic orders were first compared, the lowest one's relaxation shifts atoms by up to 0.05 Å."]}}